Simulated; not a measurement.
{"property": "capture of carriers at a defect's level", "host": "monoclinic HfO₂", "formula": "HfO2", "space_group": "P2_1/c", "defect": "Mn on a site of Hf", "symbol": "Mn_Hf", "level": "(0/-1)", "series": ["Capture at the levels of Mn_Hf in monoclinic HfO₂", "Capture at the (0/-1) level of Mn_Hf in monoclinic HfO₂, alone and with a neighbouring defect", "Capture at the (0/-1) level of defects on a site of Hf in monoclinic HfO₂", "Capture at the (0/-1) level of Mn on a cation's site, in several hosts"], "method": "Every value is calculated by DFT, and not measured, in our plane-wave PAW DFT code. Each is under its method's name: the screened hybrid HSE06; DD-r²SCAN, which is r²SCAN with a share of 1/ε∞ = 0.22 of unscreened exact exchange; the middle-range hybrid HISS; or plain r²SCAN, whose gap is too narrow. The cell has 144 sites, on r²SCAN's lattice, with one mean-value k-point and smooth cutoffs centred on 510 eV (HSE06 and HISS) and 540 eV (DD-r²SCAN and r²SCAN). Each charge's start came from a search of many sites, shapes and spins in r²SCAN and HSE06. HSE06 relaxed those starts. To find two states that a downhill path joins, one charge's structure is then given the other charge and relaxed. Each method relaxed both states at those spins, and followed each along the line through the minima, with closed shells kept unpolarised. Lower electronic states were searched for at both minima's structures, and not at the other points. The points take a looser SCF tolerance than the default, which moved a test's energy by under 0.2 meV. Where the carrier leaves its orbital on the defect, the difference of the two curves is extended as a straight line. Levels have Kumagai and Oba's correction (Phys. Rev. B 89, 195205), and count from that method's own band edges. The ions beyond the cell are added, as a second vibration that a point charge displaces, to the relaxation energies, Huang–Rhys factors, light, barriers and cross-sections. Cross-sections follow Alkauskas, Yan and Van de Walle (Phys. Rev. B 90, 075202), on each method's anharmonic curves. All take HSE06's electron–phonon coupling with the bands within 26 meV of the edge, uncorrected for the cell's charge, and a point charge's Sommerfeld factor at HSE06's harmonic mean mass. That analysis is by our own code. There is no spin–orbit coupling, dispersion term, vibrational entropy or narrowing of the gap by vibrations.", "lab_check": {"result": "This kind missed most of the marks that were set before it was compared with measurements. Only its levels passed. The figures are HSE06's, mostly for Si, Ge and GaN, and no gate oxide or silicon nitride was checked.", "levels": "Passed in HSE06 and DD-r²SCAN, and missed in the other two. 55 of 57 were found, and missed by 0.13 eV on average (10% of the gap), and by up to 0.67. DD-r²SCAN's missed by 0.13, HISS's by 0.18 and r²SCAN's by 0.28. Differences within a host missed by 0.14 eV, which is 90% of their mean size, though those over 0.2 eV had the right sign in 93% of pairs. The only three in oxides (Ga₂O₃ and ZnO) were all about 0.4 eV too shallow (34 to 71% of their depth). HSE06's gaps of GaN and AlN are 8% too narrow, and the other hybrids' 5 to 16% too wide. Oxides' gaps may be further off.", "relaxation_energies": "Missed. 20 were too large by 0.17 eV on average (53% of the measured mean), as an offset and not a factor, and the other hybrids' were larger still. In GaN about 0.07 eV of that comes from how the measured ones are defined. Changes within a host were good to 28%, and those over 0.1 eV had the right sign in 96% of pairs. Ten phonon energies were 37% too low, largely as they leave out the ions beyond the cell.", "light": "Missed. All 16 energies were too low, by 0.45 eV on average (17%; DD-r²SCAN's missed by 12% and HISS's by 11%) and by up to 1.3 in ZnO, though changes over 0.2 eV within a host all had the right sign. Ten widths in GaN were within 11% on average, but their order was unreliable.", "cross_sections": "Missed badly. 30 of 44 got a value. The 16 that release under three times their relaxation energy were off by a median factor of 10, and by up to 10⁵. The other 14 were off by a median factor of about 6,000, and by up to 10¹⁰ or more, nearly all too low, as were all 7 at attractive centres.", "barriers": "Missed. The cross-sections' own had a value for only 11, which missed by 0.02 eV on average, or as much as their size. Of the 16 classical barriers on the curves, 8 were under 0.1 eV, and the rest were 0.12 to 2.3 eV. So a high barrier or a small cross-section here doesn't show that the real capture is slow."}, "known_error": "A random sample, of 69 levels of 25 defects, was repeated in HSE06 in a cell about twice as large, at one k-point. In gaps over 2 eV the levels moved by 0.3% of the gap on average, the relaxation energies by 1.5% of their mean and the barriers by 5% of theirs. In narrower gaps those were 1.3%, 7% and 27%, the last mostly in a few cases. Cross-sections typically moved under twofold, but at worst by over 10⁵ (in Ge). By the later, fuller set of those repeats, about one in nine distances between the minima, and one in seven Huang–Rhys factors, moved by 10% or more. Searching 26 crossings in all coordinates changed their barriers by about 20% of their mean, and lowered 5 by over 0.1 eV. In a small cell, VASP's HSE06 repeated 172 sums of the two relaxation energies to 0.3% of their mean in the wider gaps, and to 0.5% in the narrower. In one more it ended in another electronic state, and was 55% higher. A barrier that rests on an extended curve is rough. Searching 47 defects again, with three times the random moves, found a state that was over 0.1 eV lower at 5 of their 154 stable charges (3%), all in oxides.", "definitions": "Q is the mass-weighted distance along the straight line from the higher charge's minimum (x = 0) to the lower's (x = 1). A charge's relaxation energy is its energy at the other's structure above its own minimum. Its phonon energy is from the cell's curvature along Q about that minimum, and its Huang–Rhys factor counts the phonons in its relaxation. A barrier on the curves is the least classical energy at which the two states meet, with the carrier at its band's edge. Tunnelling or a crossing off the line can make a real activation energy far lower, and a repulsive centre's field adds to it. Marcus's is (released − λ)²/4λ, for the mean relaxation energy λ, where the two are within twofold. A capture is inverted if it releases more than the final charge's relaxation energy. Light's energies are vertical ones, between the level and that band's edge. They're given where they lie in the gap and both charges keep the carrier on the defect, and don't show that it glows. A width is at half height, for a Gaussian. It takes one vibration along the line for all those in the cell, and so is narrower than they would give wherever soft and stiff ones both take part. A cross-section is for direct capture by many phonons alone, into one final structure, and is the coefficient over √(3kT/m), with the density-of-states mass. It leaves out capture through excited or hydrogen-like states, other vibrations, Auger capture and light, so a real one can be far larger. The carrier is taken to be in its band, though many oxides trap holes by themselves. A host's atom between the sites, with an empty site beside it, has sometimes just swung aside by about 1 Å, with its bonds whole. A small v is a vacancy.", "notes_with_values_in_HSE06_unless_they_name_another_method": ["In this host HSE06 traps a hole with no defect, about 0.11 eV from its band's edge. So a defect binds one only by as much as its level is deeper than that."], "band_gap_eV": {"HSE06": 5.72, "DD-r²SCAN": 6.58, "HISS": 6.58, "r²SCAN": 4.59}, "level_above_valence_band_eV": {"HSE06": 1.93, "DD-r²SCAN": 2.22, "HISS": 2.1, "r²SCAN": 1.78}, "distance_between_the_minima_u½Å": {"HSE06": 2.55, "DD-r²SCAN": 2.55, "HISS": 2.59, "r²SCAN": 2.41}, "longest_move_of_an_atom_Å": {"HSE06": 0.24, "DD-r²SCAN": 0.24, "HISS": 0.25, "r²SCAN": 0.22}, "part_of_each_relaxation_energy_from_ions_beyond_the_cell_eV": 0.28, "states": [{"charge": 0, "net_spin_μB": 3, "structure_in_HSE06": "One Mn lies 0.30 Å from a 7-fold site of Hf, with 6 O at 1.83 to 2.16 Å.", "relaxation_energy_eV": {"HSE06": 1.21, "DD-r²SCAN": 1.24, "HISS": 1.31, "r²SCAN": 1.11}, "phonon_energy_meV": {"HSE06": 38, "DD-r²SCAN": 38, "HISS": 39, "r²SCAN": 37}, "Huang_Rhys_factor": {"HSE06": 28.0, "DD-r²SCAN": 28.0, "HISS": 30.0, "r²SCAN": 26.0}}, {"charge": -1, "net_spin_μB": 4, "structure_in_HSE06": "One Mn lies on a 7-fold site of Hf, with 6 O at 1.87 to 2.26 Å.", "relaxation_energy_eV": {"HSE06": 1.37, "DD-r²SCAN": 1.41, "HISS": 1.49, "r²SCAN": 1.23}, "phonon_energy_meV": {"HSE06": 36, "DD-r²SCAN": 37, "HISS": 38, "r²SCAN": 36}, "Huang_Rhys_factor": {"HSE06": 33.0, "DD-r²SCAN": 34.0, "HISS": 36.0, "r²SCAN": 30.0}}], "electron_capture": {"reaction": "Mn_Hf(0) + e⁻ → Mn_Hf(-1)", "centre": "neutral", "energy_released_eV": {"HSE06": 3.79, "DD-r²SCAN": 4.36, "HISS": 4.47, "r²SCAN": 2.81}, "barrier_rests_on_an_extended_curve_in": "HSE06, DD-r²SCAN, HISS and r²SCAN", "Marcus's_barrier_eV": {"HSE06": 1.21, "DD-r²SCAN": 1.74, "HISS": 1.69, "r²SCAN": 0.58}, "emitted_light_eV": {"HSE06": 2.42, "DD-r²SCAN": 2.95, "HISS": 2.98, "r²SCAN": 1.58}, "its_width_at_0_K_eV": {"HSE06": 0.6, "DD-r²SCAN": 0.62, "HISS": 0.63, "r²SCAN": 0.57}, "absorbed_light_that_frees_the_carrier_eV": {"HSE06": 5.0, "DD-r²SCAN": 5.59, "HISS": 5.78, "r²SCAN": 3.92}, "direct_multiphonon_cross_section_at_300_K_cm²": {"HSE06": "under 1e-24", "DD-r²SCAN": "under 1e-24", "HISS": "under 1e-24", "r²SCAN": 1.2e-20}, "in_HSE06": {"coupling_eV_per_u½Å": 0.014, "coupling_taken_at": "Mn_Hf(-1)", "Sommerfeld_factor_at_300_K": 1.0}}, "hole_capture": {"reaction": "Mn_Hf(-1) + h⁺ → Mn_Hf(0)", "centre": "attractive", "energy_released_eV": {"HSE06": 1.93, "DD-r²SCAN": 2.22, "HISS": 2.1, "r²SCAN": 1.78}, "barrier_rests_on_an_extended_curve_in": "DD-r²SCAN", "Marcus's_barrier_eV": {"HSE06": 0.08, "DD-r²SCAN": 0.15, "HISS": 0.09, "r²SCAN": 0.08}, "emitted_light_eV": {"HSE06": 0.72, "DD-r²SCAN": 0.99, "HISS": 0.79, "r²SCAN": 0.66}, "its_width_at_0_K_eV": {"HSE06": 0.53, "DD-r²SCAN": 0.53, "HISS": 0.54, "r²SCAN": 0.51}, "absorbed_light_that_frees_the_carrier_eV": {"HSE06": 3.3, "DD-r²SCAN": 3.63, "HISS": 3.59, "r²SCAN": 3.0}, "doubts_on_the_cross_section": "With the coupling at Mn_Hf(-1) instead, HSE06 gives 1.8e-19 cm². An attractive centre often captures much faster through its hydrogen-like states.", "direct_multiphonon_cross_section_at_300_K_cm²": {"HSE06": 3.4e-16, "DD-r²SCAN": 2.3e-17, "HISS": 2.1e-16, "r²SCAN": 4.5e-16}, "its_range_among_the_hybrids_in_decades": 1.2, "in_HSE06": {"coupling_eV_per_u½Å": 0.0048, "coupling_taken_at": "Mn_Hf(0)", "Sommerfeld_factor_at_300_K": 15.0, "coefficient_at_300_K_cm³_per_s": 2.3e-09, "cross_section_cm²": {"150 K": 3.5e-16, "450 K": 4.3e-16}, "its_activation_energy_near_300_K_eV": 0.01}}, "agreement_between_methods": {"the_level_lies": {"in the gap's lower half": "HSE06, DD-r²SCAN, HISS and r²SCAN"}, "the_lower_barrier_on_the_curves_is": {"the hole's": "HSE06, DD-r²SCAN, HISS and r²SCAN"}, "the_electron's_capture_is": {"inverted": "HSE06, DD-r²SCAN, HISS and r²SCAN"}, "the_hole's_capture_is": {"inverted": "HSE06, DD-r²SCAN, HISS and r²SCAN"}, "range_of_λ_among_the_hybrids_as_percent_of_its_mean": 8}, "atoms_in_HSE06": {"orbital_that_takes_the_carrier": "By Löwdin's projections at x = 0.5 and one k-point, which can make like atoms differ, it has 46% on Mn1 (mostly d), 17% on O3 (mostly p), 11% on O4 (mostly p) and 7% on O2 (mostly p), and 1% on the half of the atoms that is furthest from the defect.", "bonds_and_near_distances_that_change_most_Å_from_0_to_-1": ["O4–Mn1 2.020 → 2.256", "O3–Mn1 1.921 → 2.141", "O3–Hf4 2.149 → 1.998", "Hf2–O3 2.195 → 2.070", "Hf1–O4 2.272 → 2.178", "Hf3–O4 2.163 → 2.078"], "columns": "atom | place at x = 0, in Å from the defect's middle | move to x = 1, in Å | moments at x = 0 and 1, in μB | Bader charges likewise", "nearest_atoms": ["Mn1 | 0.00 0.00 0.00 | 0.02 -0.01 0.05 | 2.96 3.73 | 2.06 1.90", "O1 | -1.54 -0.99 -0.06 | -0.03 -0.01 0.01 | 0.03 0.02 | -1.22 -1.28", "O2 | -0.62 0.69 -1.59 | -0.01 0.02 -0.02 | -0.02 0.01 | -1.20 -1.28", "O3 | -0.92 1.43 0.90 | -0.10 0.18 0.08 | 0.00 0.07 | -1.26 -1.34", "O4 | 1.10 -1.41 -0.94 | 0.18 -0.15 -0.07 | -0.01 0.05 | -1.33 -1.39", "O5 | 1.58 1.13 -0.64 | 0.04 -0.01 -0.03 | -0.01 0.01 | -1.34 -1.38", "O6 | 0.76 -1.23 1.60 | 0.02 -0.07 0.00 | -0.01 0.01 | -1.35 -1.38", "Hf1 | 2.29 -2.44 0.69 | 0.02 -0.03 -0.03 | 0.00 0.01 | 2.77 2.77", "Hf2 | -0.24 2.18 2.85 | -0.05 0.03 -0.02 | 0.00 0.01 | 2.77 2.76", "Hf3 | 0.54 -2.94 -2.37 | 0.03 -0.02 0.00 | 0.00 0.01 | 2.77 2.76", "Hf4 | -2.69 2.62 0.67 | -0.01 0.03 0.04 | 0.00 0.01 | 2.77 2.75", "O7 | -1.97 3.29 2.52 | -0.05 0.06 0.07 | 0.00 0.00 | -1.36 -1.36"]}, "curves_in_HSE06": {"columns": "x | Q in u½Å | the cell's energy in eV above its own minimum, of Mn_Hf(0) | of Mn_Hf(-1). Brackets mark a point that the curve leaves out, as one charge's electrons are changing their state there or before it, and a dash one that wasn't obtained.", "points": ["-1.33 | -3.38 | 2.643 | –", "-1.02 | -2.60 | 1.435 | –", "-0.70 | -1.79 | 0.629 | –", "-0.37 | -0.94 | 0.161 | (2.009)", "0.00 | 0.00 | 0.000 | 1.083", "0.25 | 0.64 | 0.065 | 0.600", "0.50 | 1.27 | 0.251 | 0.262", "0.75 | 1.91 | 0.542 | 0.065", "1.00 | 2.55 | 0.928 | 0.000", "1.37 | 3.48 | 1.644 | 0.135", "2.19 | 5.58 | – | 1.399", "2.63 | 6.69 | – | 2.603"]}, "host_crystal": {"primitive_cell_Å": ["5.1136 0.0000 -0.0068", "0.0000 5.1816 0.0000", "-0.8647 0.0000 5.2237"], "supercell_matrix": [[-1, 2, -1], [1, 2, 1], [2, -1, -1]], "nearest_image_Å": 12.4, "means_over_directions_in_r²SCAN": {"optical_permittivity": 4.55, "static_permittivity": 17.6, "mean_longitudinal_optical_phonon_meV": 83}, "masses_of_one_band_and_valley_in_HSE06": {"electron": {"density_of_states": 1.6, "harmonic_mean": 1.3}, "hole": {"density_of_states": 3.1, "harmonic_mean": 2.7}}}, "run_times": ["HSE06 relaxation and search for lower electronic states in our DFT code, 2 runs (144 atoms): 33 to 50 s each on one H200.", "HSE06 relaxation and search for lower electronic states in our DFT code (144 atoms): 39 s on one H100.", "HSE06 in our DFT code: both charges' relaxations, the points of both curves, and the searches for lower electronic states (144 atoms): 287 s on one H200.", "HSE06 relaxation of the perfect supercell, and band edges in the primitive cell, in our DFT code (144 atoms): 19 s on one H200.", "HSE06 electron–phonon couplings with the band edges in our DFT code (144 atoms): 200 s on one H200.", "DD-r²SCAN in our DFT code: both charges' relaxations, the points of both curves, and the searches for lower electronic states (144 atoms): 360 s on one H200.", "DD-r²SCAN relaxation of the perfect supercell, and band edges in the primitive cell, in our DFT code (144 atoms): 17 s on one H200.", "HISS in our DFT code: both charges' relaxations, the points of both curves, and the searches for lower electronic states (144 atoms): 395 s on one H200.", "HISS relaxation of the perfect supercell, and band edges in the primitive cell, in our DFT code (144 atoms): 49 s on one H200.", "r²SCAN in our DFT code: both charges' relaxations, the points of both curves, and the searches for lower electronic states (144 atoms): 1,410 s on 32 vCPUs (AMD EPYC).", "r²SCAN relaxation of the perfect supercell, and band edges in the primitive cell, in our DFT code (144 atoms): 20 s on 32 vCPUs (AMD EPYC)."]}